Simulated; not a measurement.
{"formula": "RbLi(NH2)2", "space_group": "Pnma", "property": "spin–orbit splittings at the band edges", "method": {"name": "r²SCAN with spin–orbit coupling", "program": "dft", "known_error": "In our tests on 11 semiconductors with no atom heavier than tellurium, r²SCAN's split-off energies were typically 5% under the measured ones (in Carrier and Wei, arXiv:cond-mat/0403409), while its gaps are usually too narrow, and its spin splittings have had only one test against measurement (Sakano et al., arXiv:1205.3005)."}, "notes": ["The bands, and so the gap, were made self-consistent with spin–orbit coupling, with no atom moved.", "The crystal has an inversion, which with time reversal keeps every level twofold, so no band's spins are split.", "The remaining notes are on the crystal's structure and ground state.", "The gap in r²SCAN+rVV10 is typically 20 to 30% too narrow, by our tests."], "structure": {"cell": {"a": 7.62, "b": 3.788, "c": 11.358}, "sites": [["Rb", "4c", 0.1282, 0.25, 0.2412], ["Li", "4c", 0.3837, 0.25, 0.5004], ["N", "4c", 0.1158, 0.25, 0.9092], ["N", "4c", 0.1564, 0.25, 0.6087], ["H", "4c", 0.1247, 0.25, 0.8193], ["H", "4c", 0.2442, 0.25, 0.9354], ["H", "8d", 0.092, 0.0418, 0.5707]], "relaxed_in": "r²SCAN+rVV10", "starting_structure": "a calculated one from the Materials Project"}, "values": {"r²SCAN_gap_without_the_coupling_eV": 3.24, "r²SCAN_gap_with_the_coupling_eV": 3.24, "valence_top_at": "Γ", "conduction_bottom_at": "Γ", "valence_spin_splitting_meV": 0, "valence_spin_splitting_coefficient_α_eV_Å": 0, "conduction_spin_splitting_meV": 0, "conduction_spin_splitting_coefficient_α_eV_Å": 0}, "ground_state": {"method": "r²SCAN+rVV10", "program": "dft", "energy_above_hull_meV_per_atom": 0, "magnetic_order": "none"}, "notes_on_the_results": {"notes": ["Without the coupling, neither edge is a threefold level that lies clear of the other bands, so no split-off energy is given."]}, "run_times": {"this_property": ["r²SCAN single point (32 atoms, 24 k-points): 9 s on 4 vCPUs (AMD EPYC).", "r²SCAN single point (32 atoms, 120 k-points): 9 s on 16 vCPUs (AMD EPYC).", "r²SCAN single point with band energies (32 atoms, 24 k-points, bands at 70 k-points): 9 s on 16 vCPUs (AMD EPYC).", "r²SCAN single point with band energies, 2 runs (32 atoms, 24 k-points): 11 s (bands at 6 k-points) and 13 s (bands at 9 k-points) on 4 vCPUs (AMD EPYC).", "r²SCAN+SOC single point with band energies (32 atoms, 24 k-points, with a search for the band edges over many further k-points): 16 s on 16 vCPUs (AMD EPYC).", "Together these used 11 vCPU-minutes."]}}